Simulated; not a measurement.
{"formula": "Zr3SnO8", "space_group": "I-42m", "property": "electric field gradients and quadrupole couplings", "method": {"name": "r²SCAN", "program": "dft", "known_error": "In our tests on 74 crystals, 83 quadrupole couplings of various elements lay typically 10% from the measured ones, and within 25% four times in five, though small ones can be far off."}, "notes": ["The gradients are for atoms at rest. Vzz is the tensor's principal value of largest size. A coupling is the size of eQVzz/h, for the isotope's tabulated quadrupole moment Q (Stone, IAEA, INDC(NDS)-0833, 2021). A site's number counts its element's sites in the structure's order.", "Spin–orbit coupling is left out, which can move the gradients at and beside Sn. In our tests it moved some heavy elements' by next to nothing, and Bi's in Bi₂Se₃ by over half.", "The remaining notes are on the crystal's structure and ground state.", "The gap in r²SCAN is typically 20 to 30% too narrow, by our tests."], "values": {"sites": {"Zr1": {"Vzz_1e21_V_per_m2": 1.15, "asymmetry": 0.0, "isotope": "91Zr", "quadrupole_coupling_size_MHz": 4.88, "highest_NQR_line_MHz": 1.46}, "Zr2": {"Vzz_1e21_V_per_m2": 7.53, "asymmetry": 0.0, "isotope": "91Zr", "quadrupole_coupling_size_MHz": 32.1, "highest_NQR_line_MHz": 9.62}, "Sn": {"Vzz_1e21_V_per_m2": 9.12, "asymmetry": 0.0}, "O1": {"Vzz_1e21_V_per_m2": 1.26, "asymmetry": 0.52, "Vzz_axis": "at 73° to its shortest bond (to Zr)", "isotope": "17O", "quadrupole_coupling_size_MHz": 0.778, "highest_NQR_line_MHz": 0.223}, "O2": {"Vzz_1e21_V_per_m2": 5.67, "asymmetry": 0.07, "Vzz_axis": "towards a neighbouring Sn", "isotope": "17O", "quadrupole_coupling_size_MHz": 3.51, "highest_NQR_line_MHz": 1.05}}}, "structure": {"cell": {"a": 5.094, "c": 10.541}, "sites": [["Zr", "2a", 0, 0, 0], ["Zr", "4d", 0, 0.5, 0.25], ["Sn", "2b", 0, 0, 0.5], ["O", "8i", 0.2197, 0.2197, 0.1557], ["O", "8i", 0.2358, 0.2358, 0.4041]], "relaxed_in": "r²SCAN", "starting_structure": "a calculated one from the Alexandria database"}, "ground_state": {"method": "r²SCAN", "program": "dft", "energy_above_hull_meV_per_atom": 54, "magnetic_order": "none"}, "notes_on_the_results": {"notes": ["By Löwdin's projections, O1's p orbital along the axis of Vzz holds 1.66 electrons, and the two across it 1.67 each on average; O2's p orbital along the axis of Vzz holds 1.58 electrons, and the two across it 1.74 each on average. These counts move charge from anions to cations, so they compare only between sites with like neighbours, and to about 0.03 electron. In our tests an imbalance of under 0.2 electron followed the gradient poorly."]}, "run_times": {"this_property": ["r²SCAN single point with electric field gradients (12 atoms, 288 k-points): 10 s on 4 vCPUs (AMD EPYC).", "r²SCAN single point (12 atoms, 288 k-points): 11 s on 4 vCPUs (AMD EPYC).", "Together these used 84 vCPU-seconds."]}}